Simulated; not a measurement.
{"formula": "KLiHgS2", "space_group": "I-4m2", "property": "refractive index and optical absorption", "method": {"name": "r²SCAN by independent particles, moved to HSE06's gap, without excitons, local fields, phonons or spin–orbit coupling", "program": "dft", "known_error": "In our tests on 54 crystals with direct gaps over 1.2 eV, it missed the refractive index measured below the gap by 3% on average, while Abbe numbers were about a quarter too high, and absorption near the edge was often only half the measured."}, "notes": ["If p, d or f levels of Hg form a band edge, spin–orbit coupling mixes them, which can shrink the spread between polarisations.", "The onsets share the error of HSE06's gap. In our tests on 150 semiconductors to which it gave 1 to 4 eV, HSE06 missed the measured gap by 0.3 eV on average, and was up to about 1 eV too narrow in ionic ones.", "The remaining notes are on the crystal's structure and ground state.", "The gap in r²SCAN is typically 20 to 30% too narrow, by our tests."], "caution": "Some of these results are doubtful; see the notes after them.", "structure": {"cell": {"a": 4.151, "c": 13.565}, "sites": [["K", "2a", 0, 0, 0], ["Li", "2c", 0, 0.5, 0.25], ["Hg", "2d", 0, 0.5, 0.75], ["S", "4e", 0, 0, 0.3615]], "relaxed_in": "r²SCAN", "starting_structure": "a calculated one, made by putting other elements into a structure from the Materials Project or the Crystallography Open Database and relaxing it with the learned potential PET-OMat"}, "values": {"refractive_index_at_long_wavelengths": 2.27, "electronic_permittivity": 5.18, "refractive_index_at_589_nm": 2.57, "refractive_index_at_589_nm_by_polarisation": {"across c": 2.56, "along c": 2.6}, "birefringence_at_long_wavelengths": 0.01, "birefringence_at_589_nm": 0.039, "abbe_number": null, "onset_of_direct_absorption_at_1_per_μm_eV": 2.03, "onset_above_band_gap_eV": 0.07, "onset_of_direct_absorption_at_10_per_μm_eV": 2.87, "direct_absorption_at_589_nm_per_μm": 1.4, "efficiency_of_an_ideal_solar_cell_0.5_μm_thick_by_direct_absorption_percent": 21.1}, "ground_state": {"method": "r²SCAN", "program": "dft", "energy_above_hull_meV_per_atom": 23, "magnetic_order": "none"}, "notes_on_the_results": {"notes": ["Every transition is moved up by 0.53 eV, which makes the least direct gap 1.96 eV, as in HSE06. That is also its band gap.", "The transition across r²SCAN's least direct gap, at Γ, is allowed: its Kane energy 2|p|²/m is 1.94 eV, as a mean over polarisations (0.00 across c and 5.8 along c).", "Some polarisation reaches 1 per μm at 1.97 eV, and at 2.19 eV all of them do, a spread of 0.22 eV. By axis, it is first reached at 2.19 eV across c and 1.97 eV along c.", "Up to 9 eV, the mean ε₂, smoothed by 0.1 eV, has peaks of 4.3 at 3.6 eV, 9.0 at 6.6 eV and 7.8 at 7.2 eV.", "Light of 589 nm lies above the direct gap, so the index there is the real part of a complex one, which we haven't tested and which can change fast with the wavelength. The mean index rises by 0.1245 from 656 to 486 nm, for an Abbe number of 12.6, which doesn't count, since the crystal absorbs at or near those wavelengths.", "Sunlight (AM1.5G) offers 15.5 mA/cm² above the band gap of 1.96 eV, of which a film 500 nm thick on a mirror, with no reflection at its front, absorbs 13.8. With only the radiative loss of a perfect absorber with that gap, a film's efficiency would be 21.1%."]}, "run_times": {"this_property": ["HSE06 single point with band energies (5 atoms, 147 k-points, bands at 1 k-point): 9 s on 16 vCPUs (Intel Xeon).", "r²SCAN single point with independent-particle optics (5 atoms, 147 k-points, 45 bands, k·p interpolation between the k-points): 18 s on 4 vCPUs (Intel Xeon).", "r²SCAN single point with independent-particle optics (5 atoms, 147 k-points, 1 k-point for the optics, 9 empty bands): 8 s on 4 vCPUs (Intel Xeon).", "Together these used 4.1 vCPU-minutes."]}}